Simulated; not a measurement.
{"formula": "ThNBr", "space_group": "P4/nmm", "property": "point defect", "of": {"defect": "O on N's site"}, "method": {"name": "r²SCAN+rVV10 supercell at one k-point, searched from several starting structures in PBEsol, relaxed in VASP, given its energies by single points in our DFT code, corrected for its size, and set against HSE06's band edges", "program": "VASP 6.6.1 for the supercells' structures, with our DFT code for their energies, our DFT code for the band edges and the permittivity, and pydefect 0.10.1 for the correction", "known_error": "Twenty donors' levels were 0.15 eV from measured ones on average, but the seven deeper than 0.1 eV were 0.4 off and the worst 1.4; formation energies were 0.5 eV off for Schottky and Frenkel pairs, nearly all in halides, and a like calculation of neutral oxygen vacancies was 0.8 eV off. All those tests but the oxygen vacancies' had VASP's energies for the supercells, and not our DFT code's. The cells weren't relaxed again in our DFT code, which would usually change the energies only slightly."}, "notes": ["Charges from +1 to −1 were calculated, in a supercell of 48 atoms whose images lie 11.2 Å apart. There, at one mean-value k-point, away from Γ, VASP relaxed seven defect structures with PBEsol, and then, with r²SCAN+rVV10, the best at each charge that the defect held. A relaxation stops, often at its first step in the second functional, once it is predicted to gain under 4 meV more in the first or 8 meV in the second, and that gain is counted. One that runs out of steps may have up to 50 meV left. The size correction (after Kumagai and Oba) uses a static permittivity of 11 to 25 by axis.", "The remaining notes are on the crystal's structure and ground state.", "The gap in r²SCAN+rVV10 is typically 20 to 30% too narrow, by our tests."], "caution": "Some of these results are doubtful; see the notes after them.", "values": {"host_band_gap_eV": 3.63, "stable_charges": [1, 0], "further_charges_may_be_stable": true, "transition_levels": [{"charges": "+1/0", "above_valence_band_eV": 3.6, "below_conduction_band_eV": 0.02, "kind": "shallow donor"}], "formation_energy_with_fermi_level_at_valence_band_top_eV": {"+1": -3.24, "0": 0.36}, "formation_energy_with_fermi_level_in_mid_gap_eV": -1.43, "growth_for_these_energies": {"favours_the_defect": "most", "chemical_potentials_from_elements_at_0_K_eV": {"O": -6.37, "N": -4.28}, "in_equilibrium_with": ["elemental Th", "solid ThO₂ from the Materials Project", "solid ThOBr₂ from our own calculations"]}}, "structure": {"origin_choice": 2, "cell": {"a": 4.093, "c": 7.585}, "sites": [["Th", "2c", 0.25, 0.25, 0.1514], ["N", "2a", 0.75, 0.25, 0], ["Br", "2c", 0.25, 0.25, 0.6334]], "relaxed_in": "r²SCAN+rVV10", "starting_structure": "a calculated one from the Materials Project"}, "ground_state": {"method": "r²SCAN+rVV10", "program": "our DFT code", "energy_above_hull_meV_per_atom": 0, "magnetic_order": "none"}, "notes_on_the_results": {"notes": ["Aligned by the mean electrostatic potential, HSE06's valence-band top lies 0.43 eV below r²SCAN+rVV10's, and its conduction-band bottom 0.33 eV above r²SCAN+rVV10's, whose gap is 2.87 eV with the supercell's settings. These values leave out spin–orbit coupling, which hardly changes the ground state's gap. Unless it is said below, a deep level stays put while those edges move, so its depth changes by that edge's shift.", "The formation energies and levels are from single points in our DFT code with r²SCAN+rVV10, at the same k-point, on the structures that VASP relaxed: the perfect cell's and the defect's at a charge of +1. The elements' energies are our DFT code's too, as the chemical potentials are. The structures, the spins, the orbitals that decide which states count and the band masses are VASP's. So are r²SCAN's own gap and band edges above.", "The level (+1/0) is shallow: no deeper state of its electron was found by a search that began in PBEsol, and a hydrogen-like model with a calculated band mass of 0.67 free-electron masses binds it by roughly 0.025 eV.", "At a charge of +1, it has 4 Th at 2.40 Å and 4 N at 2.87 Å, where N had 4 Th at 2.35 Å and 4 N at 2.89 Å.", "Much of the conduction-band bottom lies on Th, whose 5f levels r²SCAN+rVV10 misplaces, so the defect's levels are less sure than usual. At a charge of −1 the extra electrons spread widely from each of the search's usual starting structures that settled in PBEsol, whose conduction band lies too low. So two distorted starting structures were relaxed again at a k-point where that band lies 0.34 eV higher. None gave a settled structure with those electrons localised in the gap. A DX centre isn't ruled out.", "Br₂, N₂ and O₂ are taken as no richer than at 1000 K and 1 bar, and all else is at 0 K. With the Fermi level less than 3.24 eV above the valence-band top its energy is below zero, so it would form until it had pushed the Fermi level back.", "Only the nearest neighbours are listed, so longer bonds may be left out. HSE06 often makes so wide a gap too narrow, by a few tenths of an eV or, in the widest, by over 2 eV, so levels may lie further from one edge or both than is given, and one just inside the true gap may be missed. The edges' error also passes into the formation energies of charged states, and of those with a shallow or localised carrier.", "The remaining notes are on the crystal's structure and ground state.", "The crystal's strongest bonds, judged by their lengths, formed layers before its relaxation, and now form a three-dimensional network."]}, "run_times": {"this_property": ["Our DFT code, r²SCAN single point, 2 runs (6 atoms): 5 s (64 k-points) and 7 s (294 k-points) on 4 vCPUs (AMD EPYC).", "Our DFT code, r²SCAN single point with band energies, 2 runs (6 atoms, 64 k-points): 6 s (bands at 10 k-points) and 8 s (bands at 67 k-points) on 4 vCPUs (AMD EPYC).", "Our DFT code, HSE06 single point with band energies (6 atoms, 64 k-points, bands at 1 k-point): 24 s on 16 vCPUs (AMD EPYC).", "Our DFT code, r²SCAN single point with band energies (6 atoms, 144 k-points, bands at 4 k-points): 8 s on 4 vCPUs (AMD EPYC).", "Our DFT code, r²SCAN DFPT Γ-point phonons, permittivity and Born charges with their ground state (6 atoms, 64 k-points, further k-points of its own for the field's response): 33 s on 4 vCPUs (AMD EPYC).", "pydefect, finite-size charge corrections, 7 runs: 2 to 3 s each on 4 vCPUs (AMD EPYC), summing to 15 s.", "Our DFT code, r²SCAN+rVV10 single point, 2 runs (48 atoms, 1 k-point): 14 s and 23 s (charged cell) on 4 vCPUs (Intel Xeon).", "Our DFT code, r²SCAN+rVV10 single point with band energies (6 atoms, 144 k-points, bands at 4 k-points): 7 s on 4 vCPUs (Intel Xeon).", "Its runs, timed or not, include those on the perfect crystal, and any on an element, but not those behind its hull of competing phases."]}}